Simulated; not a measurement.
{"formula": "Zr6Zn5Ga", "space_group": "Immm", "property": "surface energy and work function", "of": {"face": "(0 1 1)", "termination": "half a plane of Zn, with Zr at 0.50 Å, Zn at 1.01 Å, Zr at 1.51 Å, Zn at 1.99 Å, Zr at 2.51 Å and Ga at 3.02 Å beneath it as cut"}, "method": {"name": "r²SCAN on a slab", "program": "dft", "known_error": "In our r²SCAN tests, work functions were 0.2 eV too low on average and up to 0.7 (37 faces of 16 crystals), and five elements' mean surface energies within 21% of measurement; compounds' are untested."}, "notes": ["The surface stress is rough: in our test on one face of a metal, it went from 0.8 to 1.9 N/m with the mesh and the thickness.", "The cut leaves half of one plane on each side, and a face that ends in a whole plane can have very different values.", "The cut breaks 32.8 Zr–Zn (2.85 to 2.88 Å), 13.7 Zr–Zr (3.32 to 3.34 Å) and 5.5 Zn–Zn (3.32 Å) bonds per nm², for the two new faces together.", "The slab is bare and stoichiometric. A learned potential (PET-OMat) chose its cut and starting positions, from which r²SCAN relaxed it. A reconstruction may have been missed, and no other thickness was tried."], "structure": {"cell": {"a": 4.694, "b": 6.688, "c": 14.083}, "sites": [["Zr", "4g", 0, 0.2491, 0], ["Zr", "8l", 0, 0.2504, 0.3334], ["Zn", "2b", 0, 0.5, 0.5], ["Zn", "4i", 0, 0, 0.1671], ["Zn", "4j", 0.5, 0, 0.3302], ["Ga", "2c", 0.5, 0.5, 0]], "relaxed_in": "r²SCAN", "starting_structure": "a calculated one from the Alexandria database", "slab": {"atoms": 48, "thickness_A": 12.1, "surface_cell": {"a": 8.14, "b": 9.39, "gamma": 106.8}}}, "values": {"surface_energy_J_per_m2": 1.88, "work_function_eV": 3.73, "tensile_surface_stress_averaged_over_directions_N_per_m": 1.6, "outer_atoms_move_out_from_slab_middle_A": {"Zn": -0.06}}, "ground_state": {"method": "r²SCAN", "program": "dft", "energy_above_hull_meV_per_atom": 34, "magnetic_order": "none"}, "notes_on_the_results": {"notes": ["Another cut of this face gives 1.91 J/m², as the mean of its two sides."]}, "run_times": {"this_property": ["The learned potential PET-OMat, first guess at the structure, which DFT may not use (12 atoms): 8 s on 4 vCPUs (AMD EPYC).", "The learned potential PET-OMat, screening and relaxations of candidate slabs, 3 runs (at most 112 atoms): from 38 s (1 face) to 3.5 min (15 faces) on 16 vCPUs, summing to 4.9 min.", "r²SCAN relaxation in a fixed cell, 5 runs (cell with vacuum): from 36 s (24 atoms, 48 k-points, 7 steps) to 3.1 min (48 atoms, 20 k-points, 6 steps) on 16 vCPUs (Intel Xeon), summing to 8.2 min.", "r²SCAN single point, 9 runs: from 45 s (24 atoms, 108 k-points, cell with vacuum) to 2.7 min (48 atoms, 42 k-points, cell with vacuum) on 16 vCPUs (Intel Xeon), summing to 13 min.", "Together these used 7.1 vCPU-hours.", "These runs were for 5 cuts of its faces together."]}}